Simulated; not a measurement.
{"formula": "BaCaPb", "space_group": "Pnma", "property": "phonon spectrum", "method": {"name": "harmonic phonons by finite displacements in r²SCAN", "program": "The DFT code for the forces and phonopy 4.13 for the interpolation, with our own scripts for the force constants and sums", "known_error": "In our tests of r²SCAN on insulators without moments, the highest optical frequency at Γ, without any longitudinal shift, was typically 1.3% from the measured one (91 crystals) and the entropy at 298 K 1.2% (62), with nine in ten within about 6 and 4%, but one soft polar mode was 30% too low."}, "notes": ["The force constants are from frozen waves at 8 distinct wavevectors, on a superlattice that is at least 10 Å across.", "The LO–TO splitting is from Born charges and ε∞ found by perturbation theory with r²SCAN.", "The sums over the modes are given whether or not the crystal survives to each temperature, and leave out anharmonicity and thermal expansion.", "An instability between the calculated wavevectors could be missed, as could a weak one to a uniform strain.", "The Debye temperature is that of a Debye spectrum with the same mean frequency, and can lie far from the usual one, which rests on the sound waves.", "The dispersion's lines are in the reciprocal axes of the conventional cell, and run from Γ up to the wave that doubles the primitive cell. A point with * is interpolated, which is least sure for the lowest branches, and can make a real mode imaginary. At ζ = 0 the longitudinal modes have their shift for that direction.", "Wavevectors q are in the reciprocal axes of the conventional cell.", "The vibrations are calculated without spin–orbit coupling, which can shift them with such heavy atoms.", "The remaining notes are on the crystal's structure and ground state.", "The ground state's two gaps alone don't show whether spin–orbit coupling has inverted the bands.", "Without spin–orbit coupling, the gap in r²SCAN of a compound of Pb, Bi or Po can be far wider than the real one, as it is in PbTe and Bi₂Te₃.", "With spin–orbit coupling a gap in r²SCAN is usually too narrow, unless the bands are inverted, so it needn't be nearer the real one than the gap without."], "values": {"has_imaginary_modes": false, "highest_frequency_cm-1": 173, "optical_frequencies_at_gamma_cm-1": [45, 50, 51, 53, 55, 56, 56, 57, 61, 61, 64, 64, 65, 67, 68, 70, 70, 72, 76, 83, 85, 131, 140, 142, 147, 149, 151, 154, 158, 160, 162, 163, 167], "frequencies_at_zone_boundary_cm-1": {"q = (1/2, 0, 0)": [28, 28, 35, 35, 47, 47, 52, 52, 55, 55, 59, 59, 62, 62, 63, 63, 64, 64, 72, 72, 77, 77, 88, 88, 136, 136, 147, 147, 150, 150, 156, 156, 163, 163, 168, 168], "q = (0, 0, 1/2)": [29, 29, 33, 33, 45, 45, 56, 56, 58, 58, 58, 58, 61, 61, 65, 65, 68, 68, 69, 69, 74, 74, 88, 88, 134, 134, 145, 145, 150, 150, 160, 160, 163, 163, 164, 164], "q = (1/2, 0, 1/2)": [35, 35, 41, 41, 43, 43, 47, 47, 59, 59, 61, 61, 63, 63, 64, 64, 68, 68, 68, 68, 76, 76, 83, 83, 133, 133, 145, 145, 150, 150, 162, 162, 162, 162, 165, 165], "q = (1/2, 1/2, 0)": [43, 43, 43, 43, 54, 54, 54, 54, 57, 57, 57, 57, 65, 65, 65, 65, 71, 71, 71, 71, 76, 76, 76, 76, 133, 133, 133, 133, 154, 154, 154, 154, 170, 170, 170, 170], "q = (0, 1/2, 1/2)": [45, 45, 45, 45, 51, 51, 53, 53, 53, 53, 58, 58, 64, 64, 67, 67, 72, 72, 74, 74, 76, 76, 77, 77, 134, 134, 134, 134, 151, 151, 155, 155, 168, 168, 171, 171], "q = (0, 1/2, 0)": [47, 47, 48, 48, 50, 50, 52, 52, 58, 58, 59, 59, 65, 65, 66, 66, 68, 68, 69, 69, 76, 76, 79, 79, 133, 133, 136, 136, 154, 154, 154, 154, 166, 166, 168, 168], "q = (1/2, 1/2, 1/2)": [48, 48, 48, 48, 51, 51, 51, 51, 54, 54, 54, 54, 62, 62, 62, 62, 72, 72, 72, 72, 79, 79, 79, 79, 133, 133, 133, 133, 153, 153, 153, 153, 173, 173, 173, 173]}, "dispersion_cm-1": {"(ζ, 0, 0)": {"ζ = 0": [0, 0, 0, 45, 51, 51, 53, 55, 56, 56, 57, 61, 61, 64, 64, 65, 67, 70, 70, 72, 72, 83, 85, 86, 138, 140, 142, 147, 149, 151, 154, 158, 160, 163, 163, 167], "ζ = 1/4*": [16, 19, 26, 39, 46, 50, 51, 53, 57, 58, 58, 60, 62, 62, 63, 64, 65, 69, 70, 72, 76, 80, 87, 87, 137, 137, 145, 147, 149, 150, 154, 158, 160, 165, 166, 166], "ζ = 1/2": [28, 28, 35, 35, 47, 47, 52, 52, 55, 55, 59, 59, 62, 62, 63, 63, 64, 64, 72, 72, 77, 77, 88, 88, 136, 136, 147, 147, 150, 150, 156, 156, 163, 163, 168, 168]}, "(0, ζ, 0)": {"ζ = 0": [0, 0, 0, 45, 51, 51, 53, 55, 56, 56, 57, 61, 61, 64, 64, 67, 68, 70, 70, 72, 76, 83, 83, 85, 131, 140, 142, 147, 151, 154, 156, 158, 160, 162, 163, 167], "ζ = 1/4*": [30, 32, 41, 48, 49, 50, 52, 54, 57, 60, 60, 61, 61, 62, 64, 66, 67, 68, 70, 70, 77, 80, 81, 82, 132, 133, 139, 139, 152, 156, 157, 158, 163, 163, 166, 168], "ζ = 1/2": [47, 47, 48, 48, 50, 50, 52, 52, 58, 58, 59, 59, 65, 65, 66, 66, 68, 68, 69, 69, 76, 76, 79, 79, 133, 133, 136, 136, 154, 154, 154, 154, 166, 166, 168, 168]}, "(0, 0, ζ)": {"ζ = 0": [0, 0, 0, 45, 51, 51, 53, 55, 56, 56, 57, 61, 61, 64, 64, 65, 68, 70, 70, 72, 76, 76, 85, 90, 131, 142, 143, 147, 149, 151, 154, 158, 162, 163, 165, 167], "ζ = 1/4*": [15, 18, 23, 44, 45, 50, 52, 55, 56, 57, 60, 61, 61, 65, 65, 65, 66, 67, 69, 70, 74, 76, 86, 90, 131, 139, 143, 147, 149, 150, 156, 160, 162, 164, 165, 166], "ζ = 1/2": [29, 29, 33, 33, 45, 45, 56, 56, 58, 58, 58, 58, 61, 61, 65, 65, 68, 68, 69, 69, 74, 74, 88, 88, 134, 134, 145, 145, 150, 150, 160, 160, 163, 163, 164, 164]}}, "density_of_states": {"bin_width_cm-1": 10, "percent_of_modes": [0, 0, 1, 3, 9, 18, 18, 13, 4, 0, 0, 0, 0, 9, 3, 10, 11, 1]}, "mean_frequency_cm-1": 91, "mean_frequency_by_element_cm-1": {"Ba": 66, "Ca": 145, "Pb": 62}, "debye_temperature_of_the_mean_frequency_K": 174, "widest_gap_cm-1": 41, "branch_groups": [{"branches": 24, "range_cm-1": [0, 90], "kinetic_energy_percent": {"Pb": 48, "Ba": 48}}, {"branches": 12, "range_cm-1": [131, 173], "kinetic_energy_percent": {"Ca": 92}}], "zero_point_energy_meV_per_atom": 16.9, "vibrational_free_energy_meV_per_atom": {"50 K": 15, "100 K": 6, "200 K": -27, "298 K": -73, "600 K": -256, "1000 K": -559}, "vibrational_entropy_J_per_K_mol_atoms": {"50 K": 10.7, "100 K": 23.5, "200 K": 39.3, "298 K": 49.0, "600 K": 66.2, "1000 K": 78.9}, "isochoric_heat_capacity_J_per_K_mol_atoms": {"50 K": 15.1, "100 K": 21.2, "200 K": 23.9, "298 K": 24.5, "600 K": 24.8, "1000 K": 24.9}, "isochoric_specific_heat_at_298_K_J_per_g_K": 0.191, "mean_on_site_force_constant_N_per_m": {"Ba": 40, "Ca": 52, "Pb": 52}, "rms_displacement_along_one_axis_at_298_K_Å": {"Ba": 0.13, "Ca": 0.122, "Pb": 0.115}, "rms_displacement_along_one_axis_at_0_K_Å": {"Ba": 0.046, "Ca": 0.057, "Pb": 0.038}, "rms_displacement_by_axis_at_298_K_Å": {"Ba": {"a": 0.127, "b": 0.133, "c": 0.131}, "Ca": {"a": 0.126, "b": 0.117, "c": 0.123}, "Pb": {"a": 0.117, "b": 0.111, "c": 0.118}}}, "structure": {"cell": {"a": 8.955, "b": 5.354, "c": 9.745}, "sites": [["Ba", "4c", 0.0208, 0.25, 0.1816], ["Ca", "4c", 0.144, 0.25, 0.5724], ["Pb", "4c", 0.2758, 0.25, 0.8927]], "relaxed_in": "r²SCAN", "starting_structure": "a calculated one from the Materials Project"}, "ground_state": {"method": "r²SCAN", "program": "dft", "energy_above_hull_meV_per_atom": 0, "magnetic_order": "none"}, "notes_on_the_results": {"notes": ["The optical frequencies at Γ are without the shift of the longitudinal modes, which takes none above the highest.", "The zone's boundary is listed only where a wave doubles the cell. The softest mode there has 58% of its kinetic energy on Pb and 34% on Ba, and moves the atoms mostly along c."]}, "run_times": {"this_property": ["r²SCAN single point (12 atoms, 128 k-points): 35 s on 4 vCPUs (AMD EPYC).", "r²SCAN single point, 50 runs: from 23 s (12 atoms, 128 k-points) to 74 s (24 atoms, 64 k-points) on 16 vCPUs (AMD EPYC), summing to 43 min.", "r²SCAN DFPT permittivity and Born charges with their ground state (12 atoms, 90 k-points, further k-points of its own for the field's response): 2.2 min on 16 vCPUs (AMD EPYC).", "phonopy, phonon spectrum and thermal properties from given force constants (12 atoms): 2 s on 4 vCPUs (AMD EPYC).", "phonopy, phonon density of states from given force constants (12 atoms): 2 s on 4 vCPUs (AMD EPYC).", "phonopy, phonon dispersion from given force constants (12 atoms): 2 s on 4 vCPUs (AMD EPYC).", "Together these used 12 vCPU-hours."]}}